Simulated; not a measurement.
{"material": "Au₂Bi with Ga on 2 of 8 Bi sites", "family": "alloyed compounds of solder joints and wire bonds", "design": {"compound": "Au2Bi", "pad_additive": "none", "pad_percent": 20, "solder_additive": "Ga", "solder_percent": 30}, "formula": "Au8Bi3Ga", "started_from": "a measured structure of the plain compound (Zeitschrift für Kristallographie 90, 322, 1935; Crystallography Open Database 9013900)", "space_group_of_that_start": "Fd-3m", "method": "r²SCAN, at 0 K, with the cell and atoms relaxed and without spin–orbit coupling", "check_against_measurements": {"summary": "For plain compounds the change of volume passed its check against diffraction, where differences between two missed by 1.6 percentage points (root mean square, 106 crystals), or 2.1 for those of Fe and Co (19). So did an additive's effect on it in alloys without Fe or Co, missing by 0.8 in 10 series. The heat was compared with calorimetry on 52 crystals, and on 11 additions, whose effects it missed by 3.7 kJ for each mole of atoms, against a bar of 2.5, and the energy above rivals is unchecked.", "properties": {"change of volume": {"bar": "missed, with an error in an additive's effect of 1.01 percentage points in alloys with Fe or Co, the only ones that missed, against a bar of 1 and 1.7 for predicting no change", "least_change_taken_as_resolved": "2.2 percentage points"}, "heat of reaction": {"bar": "missed, with an error in a change of 11 kJ for each mole of atoms, against a bar of 8 and 27 for predicting no change", "least_change_taken_as_resolved": "11.1 kJ/mol of atoms"}}}, "warnings": "The compound is in the lowest of the ordered structures that were tried, which isn't always the one that is known, and it may form only when hot or under pressure. Most measured compounds of Cu, Ni, Fe and Co give out more heat than is calculated, so a positive heat needn't mean that one doesn't form. The rivals are the elements and a list of binary compounds, calculated in the same way, with no solid solutions or ternary compounds. Phonons aren't tested.", "volume_change_on_forming_from_the_solid_elements_percent": -2.94, "heat_of_formation_kJ_per_mole_of_atoms": 2.95, "energy_above_its_rivals_kJ_per_mole_of_atoms": 6.46, "rivals_lowest_mixture_by_shares_of_the_atoms": {"Au": 0.583, "Bi": 0.25, "AuGa": 0.167}, "largest_move_of_an_atom_on_relaxing_angstrom": 1.79, "largest_strain_of_the_cells_shape_percent": 3.6, "passes_the_test_of_stability": false, "test_of_stability": "On relaxing, no atom moves by over 0.6 Å and the cell's shape strains by at most 12%. The crystal also lies at most 5 kJ for each mole of atoms above its rivals, or, if the compound without additives already lies above its own rivals, at most 5 kJ more than that.", "volume_cubic_angstrom_per_atom": 21.845, "density_g_per_cm3": 14.395, "structure_before_relaxing": {"cell_angstrom": [[5.6315, -5.6315, 0.0], [5.6315, 5.6315, 0.0], [-5.6315, 0.0, 7.9641]], "symbols": ["Au", "Au", "Au", "Au", "Bi", "Bi", "Au", "Au", "Au", "Au", "Bi", "Bi", "Au", "Au", "Au", "Au", "Bi", "Bi", "Au", "Au", "Au", "Au", "Ga", "Ga"], "fractional_positions": [[0.5, -0.0, 0.5], [0.375, 0.625, 0.25], [0.25, 0.75, 0.5], [0.125, 0.875, 0.25], [0.5625, 0.0625, 0.875], [0.9375, 0.4375, 0.125], [0.0, 0.5, 0.5], [0.875, 0.125, 0.25], [0.75, 0.25, 0.5], [0.625, 0.375, 0.25], [0.0625, 0.5625, 0.875], [0.4375, 0.9375, 0.125], [0.75, 0.75, 0.0], [0.625, 0.375, 0.75], [0.5, 0.5, 0.0], [0.375, 0.625, 0.75], [0.8125, 0.8125, 0.375], [0.1875, 0.1875, 0.625], [0.25, 0.25, 0.0], [0.125, 0.875, 0.75], [0.0, 0.0, 0.0], [0.875, 0.125, 0.75], [0.3125, 0.3125, 0.375], [0.6875, 0.6875, 0.625]]}, "structure_after_relaxing": {"cell_angstrom": [[5.7423, -5.8711, -0.0271], [5.7423, 5.8711, -0.0271], [-5.7865, 0.0, 7.8029]], "symbols": ["Au", "Au", "Au", "Au", "Bi", "Bi", "Au", "Au", "Au", "Au", "Bi", "Bi", "Au", "Au", "Au", "Au", "Bi", "Bi", "Au", "Au", "Au", "Au", "Ga", "Ga"], "fractional_positions": [[0.5, -0.0, 0.5], [0.33097, 0.65532, 0.19704], [0.3072, 0.6928, 0.5], [0.10552, 0.8691, 0.29974], [0.60574, 0.02661, 0.86237], [0.97339, 0.39426, 0.13763], [0.0, 0.5, 0.5], [0.8691, 0.10552, 0.29974], [0.6928, 0.3072, 0.5], [0.65532, 0.33097, 0.19704], [0.02661, 0.60574, 0.86237], [0.39426, 0.97339, 0.13763], [0.75352, 0.75352, -0.0012], [0.66903, 0.34468, 0.80296], [0.5, 0.5, -0.0], [0.34468, 0.66903, 0.80296], [0.79324, 0.79324, 0.36529], [0.20676, 0.20676, 0.63471], [0.24648, 0.24648, 0.0012], [0.1309, 0.89448, 0.70026], [0.0, -0.0, -0.0], [0.89448, 0.1309, 0.70026], [0.44657, 0.44657, 0.3358], [0.55343, 0.55343, 0.6642]]}, "additives_sites": "One ordered arrangement, the lowest that the learned potential PET-MAD found on relaxing candidates. It also gave the starting volume.", "unused_percentage": "Where the design's additive is \"none\", nothing is added, and the percentage beside it has no effect.", "run_times": ["search of arrangements with the learned potential PET-MAD (24 atoms): 33 s on 16 vCPUs (Intel Xeon).", "r²SCAN relaxation of the cell, 2 runs (24 atoms): 787 to 2,293 s each on 16 vCPUs (Intel Xeon).", "r²SCAN bands in the DFT code (24 atoms): 126 s on 16 vCPUs (Intel Xeon)."]}